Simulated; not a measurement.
{"fragment": "Ni(CH3CH(CH3)NCHCNCH(CH3)CH3)(iPr-dad)", "formula": "NiC16H31N4", "abbreviations": {"iPr-dad": "1,4-diisopropyl-1,4-diazabutadiene, C8H16N2"}, "face": "NiSi₂(111)", "about": "Part of a network of reactions for the thermal atomic layer deposition of NiSi2 on itself. The slab was cut from the crystal at rev-vdW-DF2's lattice (a = 5.437 Å), and is 10.9 Å thick, with its lowest 50% of atoms held and Si outermost. In rev-vdW-DF2 it had the lowest surface energy of 18 endings of 9 low-index faces that aren't polar, each in its smallest cell, at chemical potentials midway between those of the film's equilibria with its two neighbouring solids. In rev-vdW-DF2's tests of this slab with Cl, CO and an adatom, a finer k-mesh than the energies' moved an energy of adsorption by up to 0.02 eV (2.5%), a wider cell (where the site was the same) by 0.009 eV (1.1%), and more held layers by 0.01 eV (1.2%), where the percentages are of those energies' mean size.", "method": "Plane-wave PAW DFT. rev-vdW-DF2 made the structures and vibrations, from starts that learned potentials proposed, and r²SCAN+rVV10, optB88-vdW and RPBE are single points on those structures. optB88-vdW is close kin to rev-vdW-DF2, so their agreement shows little, and RPBE has no dispersion, so it binds large fragments too weakly. A star marks what is adsorbed. Each fragment is alone in its cell on a clean face, where a film that grows is crowded and rough. Energies are electronic, with no zero-point energy unless they say so. The slab is Ni48Si96, with its lowest 72 atoms held, in a cell of 1.54 nm² by 30 Å, with a dipole correction. Its k-mesh is 2×2 shifted for structures and 2×2 shifted for energies, which are extrapolated from a Gaussian smearing of 0.2 eV. Each energy had a search for lower electronic states. rev-vdW-DF2's also tested for a magnet, and the other methods have spin only where it found one. Free molecules and solids were relaxed in rev-vdW-DF2 too, in cells and meshes of their own, and each method has one cutoff for them and the slab. Atoms count as bonded within 1.22 times the sum of their covalent radii plus 0.1 Å, and hollows of different stacking aren't told apart. Wavenumbers are with the slab held still, so by the reduced mass the stretch of a bond to one of its atoms is too low, by up to about half where that atom is much the lighter.", "search": "The learned potential PET-MAD relaxed 112 starts, which were made by docking it at random sites. It then tried 96 changes to the lowest. Another learned potential relaxed 144 more starts. DFT relaxed 4 of the proposed structures.", "known_errors": ["Against 9 binding energies of H, O and small molecules on Ru, Rh and Ir, derived from measurements, the mean absolute error was 0.33 eV (29% of the mean size) in rev-vdW-DF2, 0.49 (43%) in r²SCAN+rVV10, 0.33 (29%) in optB88-vdW and 0.29 (25%) in RPBE. In rev-vdW-DF2, all of them were too strong. RPBE's error is mostly that of NH₃ and two alkanes, which it binds too weakly or not at all. In rev-vdW-DF2, 7 differences between them of over 0.2 eV (0.61 on average) were 25% off, and 100% had the right sign. So rev-vdW-DF2 missed our pass mark (0.2 eV and 25%, with differences under 50% off and 85% right in sign). Trends between faces are barely tested. No measured case had a halogen, a precursor or a large ligand, or was on Mo or a compound.", "In all 26 whole reactions that were checked against tabulated enthalpies (of metal halides, carbonyls and RuO₄), all four methods put the way from the gaseous precursor to the film too far uphill, by a mean 1.6 to 1.9 eV a molecule (47% to 57% of the mean size). Their spread doesn't show this error, and how it's shared among the steps is unknown.", "A random 75 early fragments were searched again, about three times as hard and from another seed. In rev-vdW-DF2 that found a state over 0.1 eV lower (3% of a mean formation energy) in 6 of them, by at most 0.8 eV. The larger ones among them had had about 50 to 65 starts on PET-MAD, where later ones have 112."], "first_starts_that_became_something_else_on_PET-MAD": {"Ni(cyclo[C(CHNCH(CH3)2)CH(CHNCH(CH3)2)N(CH(CH3)2)N(CH(CH3)2)])*": 1, "Ni(iPr-dad)* + CH3CH(CH3)NCHCNCH(CH3)CH3*": 1, "Ni(CH3CH(CH3)NCHCNC(CH3)CH3)(iPr-dad)* + H*": 1, "Ni(CH3CH(CH3)NCHCHNC(CH3)CH3)(CH3CH(CH3)NCHCNCH(CH3)CH3)* + H*": 1, "others": 1}, "formation_energy_eV": {"reaction": "Ni(solid) + 16 CH4(g) + 4 NH3(g) → Ni(CH3CH(CH3)NCHCNCH(CH3)CH3)(iPr-dad)* + 22.5 H2(g)", "rev-vdW-DF2": 12.63, "r²SCAN+rVV10": 14.4, "optB88-vdW": 12.13, "RPBE": 19.17, "range": "7.04 eV, 48% of their mean size (2.27 eV without RPBE)", "signs": "agree"}, "in_rev-vdW-DF2": {"bonded": "Ni to 1 Ni and 1 Si; N to 1 Si (×3); C to 1 Ni and 1 Si", "bonds_to_the_slab_Å": {"Ni1–Si(s)": [2.16], "Ni1–Ni(s)": [2.64], "N12–Si(s)": [1.76], "N17–Si(s)": [1.76], "N38–Si(s)": [1.79], "C39–Si(s)": [1.95], "C39–Ni(s)": [2.12]}, "own_bonds_Å": {"C2–C6": 1.53, "C6–C8": 1.53, "C6–N12": 1.49, "Ni1–C13": 2.1, "N12–C13": 1.41, "Ni1–C15": 2.06, "C13–C15": 1.41, "C15–N17": 1.41, "N17–C18": 1.48, "C18–C20": 1.53, "C18–C24": 1.53, "C28–C32": 1.53, "C32–C34": 1.53, "C32–N38": 1.48, "N38–C39": 1.43, "C39–C40": 1.47, "Ni1–N42": 1.92, "C40–N42": 1.31, "N42–C43": 1.49, "C43–C45": 1.53, "C43–C49": 1.53}, "bader_charge_e": -2.81, "bader_charges_e": {"Ni1": 0.19, "C2": 0.01, "C6": 0.34, "C8": 0.02, "N12": -1.4, "C13": 0.29, "C15": 0.28, "N17": -1.4, "C18": 0.34, "C20": 0.02, "C24": 0.02, "C28": 0.02, "C32": 0.35, "C34": 0.01, "N38": -1.35, "C39": -0.36, "C40": 0.56, "N42": -1.09, "C43": 0.32, "C45": 0.03, "C49": 0.01}, "work_function_eV": {"clean": 4.74, "with_it": 3.6}, "d_band_centre_of_the_bonded_atoms_when_clean_eV": -2.66, "largest_move_of_a_slab_atom_Å": 0.2, "poses_and_their_eV_above_it_on_the_structures_mesh": [["Ni to 1 Ni and 1 Si; N to 1 Si (×3); C to 1 Ni and 1 Si", 0.0], ["Ni to 1 Ni and 2 Si; N to 1 Si (×3); C to 1 Ni and 1 Si", 0.16], ["Ni to 1 Ni and 2 Si; N to 1 Si (×3); C to 1 Ni and 1 Si", 0.2]], "structure_Å": "Ni1 0.00 0.00 1.63; C2 4.19 -0.28 3.42; H3 5.22 -0.33 3.82; H4 4.04 -1.15 2.75; H5 3.50 -0.37 4.27; C6 4.00 1.03 2.65; H7 4.80 1.07 1.88; C8 4.15 2.26 3.54; H9 4.06 3.18 2.94; H10 5.13 2.26 4.03; H11 3.37 2.28 4.32; N12 2.73 1.08 1.88; C13 1.55 0.97 2.65; H14 1.68 0.37 3.56; C15 0.37 1.74 2.68; H16 -0.20 1.63 3.61; N17 -0.03 2.83 1.89; C18 -0.54 4.01 2.63; H19 -0.85 4.73 1.85; C20 -1.79 3.69 3.47; H21 -1.56 3.06 4.33; H22 -2.54 3.19 2.85; H23 -2.22 4.63 3.85; C24 0.57 4.65 3.46; H25 0.94 3.95 4.23; H26 0.21 5.56 3.95; H27 1.42 4.92 2.81; C28 -4.67 -1.18 3.58; H29 -5.59 -1.40 3.03; H30 -4.93 -0.91 4.62; H31 -4.06 -2.10 3.62; C32 -3.93 -0.02 2.92; H33 -2.98 0.16 3.47; C34 -4.78 1.25 2.98; H35 -4.90 1.58 4.02; H36 -4.32 2.08 2.42; H37 -5.78 1.07 2.55; N38 -3.60 -0.33 1.52; C39 -2.95 -1.57 1.20; C40 -1.94 -2.09 2.13; H41 -2.08 -3.13 2.47; N42 -0.88 -1.45 2.54; C43 -0.01 -2.07 3.59; H44 1.02 -1.82 3.28; C45 -0.31 -1.38 4.92; H46 0.39 -1.72 5.70; H47 -1.34 -1.62 5.25; H48 -0.23 -0.28 4.84; C49 -0.10 -3.58 3.72; H50 0.69 -3.92 4.40; H51 0.05 -4.08 2.75; H52 -1.06 -3.92 4.14; Ni(s) 0.71 0.85 -0.76; Si(s) -0.33 -1.12 -0.18; Si(s) 2.83 0.90 0.13; Si(s) -0.30 2.71 0.15; Si(s) -3.72 0.71 0.08; Ni(s) -2.53 -1.15 -0.84; Si(s) -3.77 -2.94 0.09"}, "run_times": ["a search for a fragment's poses with the learned potential PET-MAD (196 atoms): 2,392 s on 16 vCPUs (AMD EPYC).", "relaxations with a learned potential, and not DFT (196 atoms): 32 s on one shared H100.", "rev-vdW-DF2 relaxation of a slab, 5 runs (144 to 196 atoms): 56 to 1,601 s each on 16 vCPUs (AMD EPYC, Intel Xeon).", "rev-vdW-DF2 single point on a slab, with a search for lower electronic states, 3 runs (144 to 196 atoms): 43 to 730 s each on 16 vCPUs (AMD EPYC).", "r²SCAN+rVV10 single point on a slab, with a search for lower electronic states, 2 runs (144 to 196 atoms): 229 to 245 s each on 16 vCPUs (AMD EPYC).", "optB88-vdW single point on a slab, with a search for lower electronic states, 2 runs (144 to 196 atoms): 49 to 84 s each on 16 vCPUs (AMD EPYC, Intel Xeon).", "RPBE single point on a slab, with a search for lower electronic states, 2 runs (144 to 196 atoms): 35 to 68 s each on 16 vCPUs (AMD EPYC, Intel Xeon).", "rev-vdW-DF2 force constants of an adsorbate by finite differences in the DFT code, 9 runs (196 atoms): 954 to 2,943 s each on 16 vCPUs (AMD EPYC, Intel Xeon)."]}